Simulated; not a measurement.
{"property": "hyperfine couplings of a paramagnetic defect, as ESR and ENDOR would see them", "host": "hexagonal La₂O₃", "formula": "La2O3", "defect": "vanadium (V, which isn't a vacancy) on a site of La", "symbol": "V_La", "charge": 1, "spin_S": "1/2", "method": "Every coupling is calculated by DFT, and not measured, in the plane-wave PAW program VASP 6.6.1 (a patched build), with the tensors as in Szász, Hornos, Marsman and Gali (Phys. Rev. B 88, 075202). Each is under its method's name: the screened hybrid HSE06; DD-PBE0, an unscreened hybrid with a share of 1/ε∞ = 0.225 of exact exchange (with ε∞ from r²SCAN in our DFT code); the meta-GGA r²SCAN; or the GGA PBEsol. With less exact exchange a trapped carrier tends to spread further. The cell has 120 sites, on r²SCAN's lattice from our DFT code, with the Γ point alone, a cutoff of 400 eV and the PAW files La_GW, O and V_pv. The starting structure and the spin came from an earlier search over sites, shapes and spins, in r²SCAN and HSE06 in our DFT code. HSE06 relaxed it at that spin, aiming at forces under 0.05 eV/Å. Each method was then made self-consistent at that one structure and spin, from HSE06's orbitals. The contact term includes VASP's perturbative term for the core's polarisation at O and V, which VASP finds with a GGA's potential in every method. It leaves out the frozen core's polarisation at La. No quadrupole coupling is given for La, as the field gradient there depends too much on the PAW file or on spin–orbit coupling. The calculation is scalar-relativistic, with no spin–orbit coupling, and so has no g shift and no orbital term. It has no vibrations either. Nuclear spins, moments and abundances are from EasySpin's table, after Stone (IAEA INDC(NDS)-0658 and 0650). For V the quadrupole moment is from Stone's later table (INDC(NDS)-0833).", "lab_check": "For transition-metal guests' own nuclei, the method missed its check against 28 measured couplings: HSE06's median error in a coupling's size was 39%, with 8 within 30%. DD-PBE0's was 39%, r²SCAN's 51% and PBEsol's 48%. Even the 16 d³ and d⁵ ions of V to Fe, which have little orbital moment, were all too small in size in HSE06, by 30 to 57%. The 5 d⁷ and d⁸ ions of Co, Ni and Cu, whose orbital term is left out, were all too large, by 15 to 216%. For nuclei other than transition-metal guests' own, the method passed its check against 73 measured couplings of 45 centres: HSE06's median error in a coupling's size was 7%, with 65 within 30%. DD-PBE0's was 7%, r²SCAN's 10% and PBEsol's 19%. HSE06's median error in 16 measured quadrupole couplings' sizes was 8%, and 58 of 71 centres had the point group of their source's model. Signs weren't checked, and many of the measured values were read from abstracts or from others' tables. Another 8 measured centres have no finished calculation.", "known_error": "In tests in HSE06 on a few centres, the largest coupling of the atom with the most spin changed by up to 7% in a cell twice as large (5 centres, in SiC, AlN, Si₃N₄ and HfO₂), by up to 3% with a higher cutoff and finer grids (9 centres), and by under 1% when relaxed further (10). In the first two of those tests, weaker couplings changed by up to 11% and 6%. All of those were at the Γ point. For five more centres in smaller cells of InGaZnO₄, In₂O₃ and ZnO, three of them at a mean-value point, the higher cutoff and finer grids changed none by over 4%. In narrower gaps the spin reaches further, and the errors are larger: for Se⁺ in Si, in PBEsol, 512 sites on a mesh changed the nearest Si's coupling by about 20%, and a weaker one by over a factor of two. Each PAW file was tested on a few small radicals or free ions, against all-electron X2C in PySCF in the same functional, with the coupling's operator by our own code. Each isotope below has VASP's error in a for the worst test with s-like spin, and for the worst with pure p or d spin, whose a comes from polarisation alone, where there was such a test. Those errors are percentages of the all-electron HSE06 value, and a positive one lies on the side away from zero. With p or d spin, much of r²SCAN's and PBEsol's difference from HSE06 in a is this error in the core's treatment, so b and the atoms' spins compare the functionals more fairly. The field gradients weren't tested in that way. Quadrupole couplings of B, Zn, Ga, Ge and In may be somewhat off. Searching 47 defects again, with three times the random moves, found a state that was over 0.1 eV lower at 5 of their 154 stable charges (3%), all in oxides.", "definitions": "Couplings are for H = S·A·I, with the state's whole spin S, and include the sign of the isotope's magnetic moment. The isotropic part a is the contact term. The axial part b is half of the dipolar principal value of largest size, so an axial tensor has a + 2b along its axis and a − b across it. At g = 2, 28.0 MHz splits a line by 1 mT. Vzz is the electric field gradient's principal value of largest size, and η is |Vxx − Vyy|/|Vzz|. In the methods other than HSE06, b and Vzz are from the principal values whose axes lie nearest to HSE06's. An atom's spin is the net spin, in electrons, of all the space that is nearer to it than to any other atom, so a vacancy's is shared among its neighbours. The parts by angular momentum are those within its PAW sphere, which misses much of a diffuse orbital and can take in some of a neighbour's. Places are in Å from the defect's middle. They and the axes are in the Cartesian frame of the primitive cell below. A small v is a vacancy.", "notes": ["For V in HSE06 and V in DD-PBE0 we replaced the core term by that atom's d spin times the ratio of the two in the other methods. ", "Spin lies in the d shell of V. Except in high-spin d⁵ and octahedral d³, the missing orbital term can change its couplings by up to a factor of three, or even their sign."], "structure_in_HSE06": {"in_words": "One V lies 0.78 Å from a 7-fold site of La, with 4 O at 1.77 to 1.86 Å.", "atoms_as_element_x_y_z_spin": ["V 0.00 0.00 0.00 0.95", "O -0.06 -1.76 0.17 -0.02", "O 1.49 0.94 0.17 -0.02", "O -0.01 0.01 -1.83 0.03", "O -1.60 0.93 0.13 0.04", "La 1.99 1.18 -2.47 0.00", "La -2.04 1.16 -2.44 0.00", "La -0.04 -2.31 -2.49 0.00", "O 2.25 -1.28 2.36 0.00", "O -0.03 2.64 2.36 0.00", "O -2.30 -1.29 2.38 0.00"]}, "spin_on_all_atoms_by_element": {"HSE06": {"La": 0.01, "O": 0.05, "V": 0.94}, "DD-PBE0": {"La": 0.01, "O": 0.05, "V": 0.94}, "r²SCAN": {"La": 0.02, "O": 0.05, "V": 0.93}, "PBEsol": {"La": 0.03, "O": 0.09, "V": 0.88}}, "isotopes": {"⁵¹V": {"I": "7/2", "γ/2π_MHz/T": 11.213, "Q_barn": -0.052, "natural_abundance_percent": 99.75, "tests_on_radicals": {"with pure d spin": {"all_electron_a_in_HSE06_MHz": -278, "VASP's_error_percent": {"HSE06": 1, "PBEsol": 5}}}}, "¹³⁹La": {"I": "7/2", "γ/2π_MHz/T": 6.061, "Q_barn": 0.2, "natural_abundance_percent": 99.91, "tests_on_radicals": {"with pure d spin": "none", "with s-like spin": {"all_electron_a_in_HSE06_MHz": 2920, "VASP's_error_percent": {"HSE06": -8, "r²SCAN": -11, "PBEsol": -17}}, "VASP's_error_in_b_in_HSE06_percent": -2}}, "¹⁷O": {"I": "5/2", "γ/2π_MHz/T": -5.774, "Q_barn": -0.0256, "natural_abundance_percent": 0.038, "tests_on_radicals": {"with s-like spin": {"all_electron_a_in_HSE06_MHz": -275, "VASP's_error_percent": {"HSE06": 3, "r²SCAN": 15, "PBEsol": 6}}, "with pure p spin": {"all_electron_a_in_HSE06_MHz": -58.8, "VASP's_error_percent": {"HSE06": 5, "r²SCAN": 69, "PBEsol": 19}}, "VASP's_error_in_b_in_HSE06_percent": 2}}}, "about_the_shells": "No symmetry was imposed on the runs. The approximate point group has those of the crystal's operations that keep the nearby atoms within 0.07 Å (0.2 Å in a flexible network, if its bonds match), and the main spins and their couplings within 15%, in HSE06 or on a mesh if one was run. Spins and tensors are averaged over it, since the supercell and its k-point often have less symmetry than the defect. Where they split like nuclei by more than that, the group found is too low. A shell is the nuclei of one element that lie about as far from the defect's middle and whose principal values match within about 5% of the largest, by symmetry or by chance. Its values are their mean, and its place, neighbours and axis are those of one of them. Only the defect's own atoms, those with the most spin and the most strongly coupled are given, and none that lies nearly as close to the defect's image in the next cell. The values are for one frozen structure, whose spin can be gathered on fewer atoms than ESR finds. A real centre that hops or tunnels between like distortions shows their average, and one on another of the host's sites may differ.", "approximate_point_group": "Cs", "shells": [{"nucleus": "⁵¹V", "count": 1, "role": "the defect's own and the one with the most spin in HSE06", "place_Å": "0.00 0.00 0.00", "neighbours": "4 O at 1.77 to 1.86 Å", "spin_on_each_atom": {"HSE06": 0.945, "DD-PBE0": 0.94, "r²SCAN": 0.931, "PBEsol": 0.881}, "spin_in_its_sphere_in_HSE06": {"s": 0.006, "p": 0.004, "d": 0.928}, "isotropic_a_MHz": {"HSE06": -108, "DD-PBE0": -108, "PBEsol": -95.3}, "core's_part_of_a_in_HSE06_MHz": -228, "axial_b_MHz": {"HSE06": -107, "DD-PBE0": -106, "r²SCAN": -97.7, "PBEsol": -95.6}, "principal_values_in_HSE06_MHz": [-321, -30.2, 28.1], "axis_of_b_in_HSE06": "0.50 0.87 0.00", "quadrupole_coupling_eQVzz/h_MHz": {"HSE06": 9.26, "DD-PBE0": 9.18, "r²SCAN": 8.55, "PBEsol": 8.13}, "η_in_HSE06": 0.36}, {"nucleus": "¹³⁹La", "count": 1, "place_Å": "-2.04 1.16 -2.44", "from_the_nearest_atom_with_the_most_spin_Å": 3.39, "neighbours": "7 O at 2.32 to 2.73 Å", "spin_on_each_atom": {"HSE06": 0.003, "DD-PBE0": 0.003, "r²SCAN": 0.006, "PBEsol": 0.01}, "spin_in_its_sphere_in_HSE06": {"s": 0.001, "p": 0.001, "d": 0.001, "f": 0.001}, "isotropic_a_MHz": {"HSE06": 42.6, "DD-PBE0": 43.6, "r²SCAN": 46.0, "PBEsol": 55.2}, "axial_b_MHz": {"HSE06": 2.16, "DD-PBE0": 2.18, "r²SCAN": 1.93, "PBEsol": 2.39}, "principal_values_in_HSE06_MHz": [46.9, 41.4, 39.5], "axis_of_b_in_HSE06": "0.65 -0.38 0.66"}, {"nucleus": "¹⁷O", "count": 1, "place_Å": "-1.60 0.93 0.13", "from_the_nearest_atom_with_the_most_spin_Å": 1.86, "neighbours": "1 V at 1.86 Å and 3 La at 2.56 to 2.62 Å", "spin_on_each_atom": {"HSE06": 0.042, "DD-PBE0": 0.043, "r²SCAN": 0.046, "PBEsol": 0.048}, "spin_in_its_sphere_in_HSE06": {"p": 0.024}, "isotropic_a_MHz": {"HSE06": -0.5, "DD-PBE0": -0.36, "r²SCAN": -4.42, "PBEsol": 2.29}, "core's_part_of_a_in_HSE06_MHz": 4.52, "axial_b_MHz": {"HSE06": -9.42, "DD-PBE0": -9.4, "r²SCAN": -8.94, "PBEsol": -8.63}, "principal_values_in_HSE06_MHz": [-19.3, 9.46, 8.37], "axis_of_b_in_HSE06": "0.10 -0.06 0.99", "quadrupole_coupling_eQVzz/h_MHz": {"HSE06": -1.81, "DD-PBE0": -1.78, "r²SCAN": -1.65, "PBEsol": -1.52}, "η_in_HSE06": 0.88}, {"nucleus": "¹⁷O", "count": 1, "place_Å": "-0.01 0.01 -1.83", "from_the_nearest_atom_with_the_most_spin_Å": 1.83, "neighbours": "1 V at 1.83 Å and 3 La at 2.41 Å", "spin_on_each_atom": {"HSE06": 0.034, "DD-PBE0": 0.035, "r²SCAN": 0.04, "PBEsol": 0.045}, "spin_in_its_sphere_in_HSE06": {"p": 0.02}, "isotropic_a_MHz": {"HSE06": -0.03, "DD-PBE0": 0.05, "r²SCAN": -3.6, "PBEsol": 1.79}, "core's_part_of_a_in_HSE06_MHz": 3.92, "axial_b_MHz": {"HSE06": -9.07, "DD-PBE0": -9.09, "r²SCAN": -9.02, "PBEsol": -9.46}, "principal_values_in_HSE06_MHz": [-18.2, 9.43, 8.65], "axis_of_b_in_HSE06": "0.87 -0.50 0.02", "quadrupole_coupling_eQVzz/h_MHz": {"HSE06": -2.63, "DD-PBE0": -2.61, "r²SCAN": -2.52, "PBEsol": -2.35}, "η_in_HSE06": 0.8}, {"nucleus": "¹⁷O", "count": 2, "place_Å": "-0.06 -1.76 0.17", "from_the_nearest_atom_with_the_most_spin_Å": 1.77, "neighbours": "1 V at 1.77 Å and 3 La at 2.61 to 2.72 Å", "spin_on_each_atom": {"HSE06": -0.016, "DD-PBE0": -0.015, "r²SCAN": -0.02, "PBEsol": -0.01}, "spin_in_its_sphere_in_HSE06": {"s": -0.001, "p": -0.023}, "isotropic_a_MHz": {"HSE06": 4.43, "DD-PBE0": 4.17, "r²SCAN": 4.64, "PBEsol": 3.49}, "core's_part_of_a_in_HSE06_MHz": -3.64, "axial_b_MHz": {"HSE06": -2.76, "DD-PBE0": -2.72, "r²SCAN": -2.58, "PBEsol": -2.04}, "principal_values_in_HSE06_MHz": [7.62, 6.77, -1.09], "axis_of_b_in_HSE06": "0.52 0.24 0.82", "quadrupole_coupling_eQVzz/h_MHz": {"HSE06": 0.91, "DD-PBE0": 0.9, "r²SCAN": 0.85, "PBEsol": 0.81}, "η_in_HSE06": 0.63}, {"nucleus": "¹³⁹La", "count": 2, "place_Å": "-0.04 -2.31 -2.49", "from_the_nearest_atom_with_the_most_spin_Å": 3.4, "neighbours": "7 O at 2.33 to 2.72 Å", "spin_on_each_atom": {"HSE06": 0.0, "DD-PBE0": 0.0, "r²SCAN": 0.001, "PBEsol": 0.002}, "isotropic_a_MHz": {"HSE06": 4.68, "DD-PBE0": 4.94, "r²SCAN": 4.66, "PBEsol": 7.03}, "axial_b_MHz": {"HSE06": 0.29, "DD-PBE0": 0.29, "r²SCAN": 0.35, "PBEsol": 0.4}, "principal_values_in_HSE06_MHz": [5.25, 4.53, 4.24], "axis_of_b_in_HSE06": "0.77 0.31 0.55"}, {"nucleus": "¹³⁹La", "count": 2, "place_Å": "-3.89 -0.04 0.79", "from_the_nearest_atom_with_the_most_spin_Å": 3.97, "neighbours": "7 O at 2.37 to 2.72 Å", "spin_on_each_atom": {"HSE06": 0.001, "DD-PBE0": 0.001, "r²SCAN": 0.002, "PBEsol": 0.005}, "isotropic_a_MHz": {"HSE06": -2.63, "DD-PBE0": -2.64, "r²SCAN": -3.21, "PBEsol": -3.31}, "axial_b_MHz": {"HSE06": -0.26, "DD-PBE0": -0.25, "r²SCAN": -0.23, "PBEsol": -0.3}, "principal_values_in_HSE06_MHz": [-3.14, -2.58, -2.17]}, {"nucleus": "¹³⁹La", "count": 2, "place_Å": "-2.03 -3.35 0.80", "from_the_nearest_atom_with_the_most_spin_Å": 4.0, "neighbours": "7 O at 2.36 to 2.64 Å", "spin_on_each_atom": {"HSE06": 0.0, "DD-PBE0": 0.0, "r²SCAN": 0.0, "PBEsol": 0.001}, "isotropic_a_MHz": {"HSE06": -1.29, "DD-PBE0": -1.32, "r²SCAN": -1.42, "PBEsol": -1.18}, "axial_b_MHz": {"HSE06": -0.38, "DD-PBE0": -0.38, "r²SCAN": -0.42, "PBEsol": -0.39}, "principal_values_in_HSE06_MHz": [-2.06, -0.96, -0.86], "axis_of_b_in_HSE06": "0.87 0.42 -0.25"}], "agreement_between_methods": {"about": "Each is against HSE06. The overlap is 1 − Σ|s − s′|/Σ(|s| + |s′|) over all atoms, and is 1 where their spins are the same. The counts and the mean are over the shells above that have a principal value of 5 MHz or more in HSE06, and the mean is of the changes' sizes, in the principal value whose axis lies nearest to that of HSE06's largest. DD-PBE0 has nearly HSE06's share of exact exchange in this host, so their agreement is little test.", "DD-PBE0": {"overlap_of_the_atoms'_spins": 1.0, "shells_with_the_same_sign_of_a": "5 of 6", "same_strongest_shell": true, "mean_change_in_the_largest_principal_value_percent": 2}, "r²SCAN": {"overlap_of_the_atoms'_spins": 0.98, "shells_with_the_same_sign_of_a": "6 of 6", "same_strongest_shell": true, "mean_change_in_the_largest_principal_value_percent": 10}, "PBEsol": {"overlap_of_the_atoms'_spins": 0.94, "shells_with_the_same_sign_of_a": "4 of 6", "same_strongest_shell": true, "mean_change_in_the_largest_principal_value_percent": 22}}, "host_crystal": {"space_group": "P-3m1", "primitive_cell_Å": ["3.9352 0.0000 0.0000", "-1.9676 3.4080 0.0000", "0.0000 0.0000 6.1270"], "supercell_matrix": [[2, 4, 0], [2, -2, 0], [-1, -2, -2]], "nearest_image_Å": 13.6}, "run_times": ["a rough start in PBEsol or PBEsol+U, an HSE06 relaxation, and the couplings in HSE06 and then in the three other methods, in VASP (120 atoms): 20,248 s on 16 vCPUs (Intel Xeon)."]}